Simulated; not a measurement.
{"formula": "U3HfSb5", "space_group": "P6_3/mcm", "property": "Bader charges", "method": {"name": "r²SCAN+rVV10, with Bader's analysis of the density", "program": "our DFT code", "known_error": "In our tests on over 100 crystals, our DFT code's and VASP's mean charges of an element differed by 0.01 e in the median, and by about 0.3 e at most, in perchlorates, where our DFT code's match a calculation with all the electrons."}, "notes": ["Sites are numbered by element in the order of the structure's list, and are given only where an element's atoms differ by 0.05 e or more.", "A Bader charge is not an oxidation state: in a salt it's usually smaller, and in an alloy it also counts how the atoms share the space.", "Our own script averages the atoms' charges, and gives any maximum of the density on a bond between two like atoms of a non-metal or metalloid to those atoms.", "Electrons between the atoms, as in an electride, count as an atom's unless the density has a maximum there.", "The values leave out spin–orbit coupling.", "The remaining notes are on the crystal's structure and ground state.", "A partly filled 5f shell has several states in r²SCAN, and a calculation can end in one that is up to 0.1 eV per atom above the lowest, with another gap and another ranking of the magnetic orders. In our tests, r²SCAN's volumes for metals with moments on uranium ran from 4% too small to 7% too large.", "DFT can miss strong correlation in the 5f bands of uranium, so the real states at the Fermi level may be quite different.", "r²SCAN+rVV10 can give a metal moments that are too large, or that the real one lacks, and can choose the wrong order."], "caution": "The crystal's structure or ground state is in some doubt; see the notes after the results.", "values": {"mean_charges_e": {"U": 1.39, "Hf": 1.27, "Sb": -1.09}, "charges_of_unlike_sites_e": {"Sb1": -0.87, "Sb2": -1.23}, "mean_basin_volumes_Å3": {"U": 22.7, "Hf": 16.0, "Sb": 29.7}}, "structure": {"cell": {"a": 9.317, "c": 6.193}, "sites": [["U", "6g", 0.3871, 0, 0.25], ["Hf", "2b", 0, 0, 0], ["Sb", "4d", "1/3", "2/3", 0], ["Sb", "6g", 0.7331, 0, 0.25]], "relaxed_in": "r²SCAN+rVV10", "starting_structure": "a calculated one from the Materials Project"}, "ground_state": {"method": "r²SCAN+rVV10", "program": "our DFT code", "energy_above_hull_meV_per_atom": 0, "magnetic_order": "antiferromagnetic", "kind_of_order_is_decided_in_this_method": false}, "notes_on_the_results": {"notes": ["The remaining notes are on the crystal's structure and ground state.", "The ground state's moments on uranium are the spins alone, without the orbital moments that spin–orbit coupling brings. The real moments on uranium, and their order, may be quite different, and in many such metals they vanish.", "The magnetic order is undecided, since the lowest states are too close to rank with confidence.", "In its magnetic order, a distortion shifts atoms by up to 0.01 Å, which is averaged out in the structure that is given."]}, "run_times": {"this_property": ["Our DFT code, r²SCAN+rVV10 single point with Bader charges (36 atoms, 144 k-points, spin-polarised): 42 min on 16 vCPUs (AMD EPYC)."]}}